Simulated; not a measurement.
{"formula": "C20H15BrN2OS", "space_group": "P-1", "property": "refractive index and optical absorption", "method": {"name": "r²SCAN+rVV10 by independent particles, moved to HSE06's gap, without excitons, local fields, phonons or spin–orbit coupling", "program": "dft", "known_error": "In our tests on three crystals of molecules or rare-gas atoms the refractive index was 6 to 9% too high, partly because their relaxed cells are denser than the measured ones."}, "notes": ["Local fields, which are strong in a molecule or a molecular ion, would lower the index most along its bonds, and can halve the birefringence, though they hardly changed a carbonate's.", "The onsets rest on HSE06's gap, which is too narrow in such crystals, and leave out excitons, which lower a real edge and so take back much of that error, or reverse it. In our two tests, that gap lay 0.3 and 0.4 eV above the measured edge of absorption.", "Coordinates of k are in the reciprocal axes of the conventional cell.", "The remaining notes are on the crystal's structure and ground state.", "In a crystal of molecules, the gap in r²SCAN+rVV10 was typically 35 to 45% narrower than by G₀W₀ in our tests."], "values": {"refractive_index_at_long_wavelengths": 1.86, "electronic_permittivity": 3.44, "refractive_index_at_589_nm": 1.92, "refractive_index_at_589_nm_by_polarisation": {"at 40° from b": 1.8, "at 43° from a": 1.91, "at 49° from a": 2.05}, "birefringence_at_long_wavelengths": 0.219, "birefringence_at_589_nm": 0.249, "abbe_number": 16, "onset_of_direct_absorption_at_1_per_μm_eV": 3.51, "onset_above_band_gap_eV": 0.02, "onset_of_direct_absorption_at_10_per_μm_eV": 3.79, "direct_absorption_at_589_nm_per_μm": 0, "efficiency_of_an_ideal_solar_cell_0.5_μm_thick_by_direct_absorption_percent": 1.2}, "structure": {"cell": {"a": 6.668, "b": 9.818, "c": 13.128, "alpha": 90.18, "beta": 80.49, "gamma": 90.7}, "sites": [["C", "2i", 0.0171, 0.4164, 0.143], ["C", "2i", 0.0409, 0.7193, 0.8634], ["C", "2i", 0.0736, 0.1737, 0.4926], ["C", "2i", 0.0825, 0.1742, 0.2804], ["C", "2i", 0.1024, 0.8402, 0.6533], ["C", "2i", 0.1063, 0.8397, 0.5473], ["C", "2i", 0.1102, 0.4822, 0.8815], ["C", "2i", 0.1842, 0.8951, 0.2121], ["C", "2i", 0.2049, 0.0989, 0.1027], ["C", "2i", 0.2232, 0.7556, 0.895], ["C", "2i", 0.2205, 0.6687, 0.2888], ["C", "2i", 0.2576, 0.1894, 0.4261], ["C", "2i", 0.2629, 0.1906, 0.3197], ["C", "2i", 0.2956, 0.5169, 0.9103], ["C", "2i", 0.3106, 0.7928, 0.2536], ["C", "2i", 0.3511, 0.6532, 0.9179], ["C", "2i", 0.3299, 0.5706, 0.331], ["C", "2i", 0.3769, 0.2774, 0.6934], ["C", "2i", 0.4681, 0.4011, 0.6617], ["C", "2i", 0.4877, 0.1804, 0.7361], ["H", "2i", 0.0694, 0.1696, 0.5753], ["H", "2i", 0.0651, 0.3758, 0.8795], ["H", "2i", 0.0634, 0.648, 0.282], ["H", "2i", 0.1616, 0.4414, 0.1665], ["H", "2i", 0.2409, 0.8528, 0.6855], ["H", "2i", 0.2497, 0.8522, 0.4953], ["H", "2i", 0.2204, 0.2555, 0.6876], ["H", "2i", 0.262, 0.8627, 0.9019], ["H", "2i", 0.26, 0.474, 0.3572], ["H", "2i", 0.3975, 0.2034, 0.457], ["H", "2i", 0.3953, 0.4368, 0.9277], ["H", "2i", 0.4051, 0.2062, 0.2672], ["H", "2i", 0.4255, 0.9559, 0.1002], ["H", "2i", 0.4145, 0.084, 0.7604], ["H", "2i", 0.4942, 0.6809, 0.9419], ["O", "2i", -0.0001, 0.8986, 0.2372], ["N", "2i", 0.0839, 0.1774, 0.171], ["N", "2i", 0.2913, 0.9878, 0.1431], ["S", "2i", 0.2562, 0.1333, 0.9763], ["Br", "2i", 0.3092, 0.536, 0.6115]], "relaxed_in": "r²SCAN+rVV10", "starting_structure": "a measured one from the Crystallography Open Database"}, "ground_state": {"method": "r²SCAN+rVV10", "program": "dft", "energy_above_hull_meV_per_atom": 240, "magnetic_order": "none"}, "notes_on_the_results": {"notes": ["Every transition is moved up by 0.80 eV, which makes the least direct gap 3.51 eV, as in HSE06. The band gap in HSE06 is 3.49 eV, and without phonons nothing is absorbed between the two.", "The transition across r²SCAN+rVV10's least direct gap, at a point near k = (0.2, 0.16, −0.04), is weak: its Kane energy 2|p|²/m is 0.08 eV, as a mean over polarisations. The first transition at that point whose mean Kane energy is 1 eV or more lies 0.76 eV higher.", "Some polarisation reaches 1 per μm at 3.51 eV, and at 3.74 eV all of them do, a spread of 0.23 eV. The first polarisation lies at 33° from b and the last at 35° from a, 85° apart.", "Up to 11 eV, the mean ε₂, smoothed by 0.1 eV, has peaks of 1.6 at 3.9 eV, 3.5 at 4.6 eV, 4.5 at 6.2 eV and 2.2 at 9.6 eV.", "The remaining notes are on the crystal's structure and ground state.", "Its volume ends 5% smaller than in the measured structure from which it began. The calculation leaves out thermal and zero-point expansion."]}, "run_times": {"this_property": ["HSE06 single point with band energies (80 atoms, 8 k-points, bands at 6 k-points): 73 s on 32 vCPUs (Intel Xeon).", "r²SCAN+rVV10 single point with independent-particle optics (80 atoms, 24 k-points, 12-point k-mesh for the optics, 324 bands, k·p interpolation between the k-points): 74 s on 16 vCPUs (Intel Xeon).", "r²SCAN+rVV10 single point with independent-particle optics (80 atoms, 24 k-points, 1 k-point for the optics, 114 empty bands): 74 s on 16 vCPUs (Intel Xeon).", "Together these used 78 vCPU-minutes."]}}